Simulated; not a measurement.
{"formula": "La2O3", "space_group": "P-3m1", "property": "a dopant's or impurity's charge states, levels and formation energy", "of": {"defect": "S on O's site", "site": ["O", "1a", 0, 0, 0]}, "series": ["Guests on O's site in La2O3 (P-3m1)", "S on O's site in different crystals"], "results": {"r²SCAN": {"method": {"name": "r²SCAN supercell at one k-point, searched from several starting structures in PBEsol, corrected for its size, and set against HSE06's band edges, with the energies of the states that are stable or nearly so from a larger supercell of 120 atoms", "program": "VASP 6.6.1 for the supercells and the alignment of the band edges, and our DFT code for the host's permittivities, gap in HSE06 and competing phases, with our own scripts for the search, the relaxations and the size correction", "known_error": "As it's run here, against 16 measured levels of s and p elements on a site (12 in Si or Ge), this method was 0.09 eV off on average, or 7% of the gap (34% at worst), where guessing mid-gap is 31% off. That passed our mark. It gave no value for 2 more. The tests of the method as it's run here weren't blind: the calculation, and our rules for which values count, were refined after results on those cases had been seen, though nothing was fitted to them. Formation energies were checked only for 8 interstitial 3d metals in Si, and were 0.43 eV (16%) from measured ones on average, and mostly too low.", "formation_energies": "They are VASP's, all lowered by 0.13 eV, which is our DFT code's difference from it on single points at a charge of 0, each with its own elements. That is because VASP's PAW files here are lighter."}, "values": {"host_band_gap_in_HSE06_eV": 5.28, "stable_charges": [0], "further_charges_may_be_stable": true, "transition_levels": [], "formation_energy_with_fermi_level_at_valence_band_top_eV": {"0": 1.1, "-1": 6.43, "-2": 11.81}, "formation_energy_with_fermi_level_in_mid_gap_eV": 1.1, "growth_for_these_energies": {"favours_the_defect": "most", "chemical_potentials_from_elements_at_0_K_eV": {"S": -5.01, "O": -6.12}, "in_equilibrium_with": ["solid La₂O₂S from the Materials Project"]}}, "bader_charges": {"method": "Bader's partition of r²SCAN's density in our DFT code, on VASP's structures and spins, in units of e. They are usually much smaller than formal charges.", "by_the_cell's_charge": {"+2": {"guest": -0.24, "atom_that_it_replaces": -1.44, "nearest_neighbours": [{"element": "O", "count": 1, "mean_charge": -1.2, "in_the_perfect_crystal": -1.37}]}, "0": {"guest": -1.31, "atom_that_it_replaces": -1.44, "nearest_neighbours": [{"element": "La", "count": 6, "mean_charge": 2.06, "in_the_perfect_crystal": 2.09}, {"element": "O", "count": 6, "mean_charge": -1.36, "in_the_perfect_crystal": -1.37}]}}}, "second_code": {"method": "Our DFT code repeated the stable states in r²SCAN as single points on VASP's structures and spins, with its own PAW files and its own energies of the elements. It then searched each for a lower electronic state, with the spin free and the atoms held. The structures, the band edges, any change in a larger supercell and any hydrogen-like estimate are taken from the first calculation, so those aren't checked.", "formation_energy_from_the_elements_in_mid_gap": {"VASP_eV": 2.34, "dft_eV": 2.21, "difference_as_percent": -5.5}, "search_by_charge": {"+2": "It found no state more than 0.05 eV lower.", "0": "It found no state more than 0.05 eV lower."}}}, "HSE06": {"method": {"name": "HSE06 supercell at one k-point, with the atoms relaxed from where r²SCAN left them after a search in PBEsol, and also from where the other hybrid did, and corrected for its size, with r²SCAN's changes of energy in a larger supercell of 120 atoms", "program": "Our DFT code, after the semilocal runs in VASP 6.6.1, with our own scripts for the search, the relaxations and the size correction", "known_error": "As it's run here, against 18 measured levels of s and p elements on a site (13 in Si or Ge), this method was 0.08 eV off on average, or 9% of the gap (36% at worst), and mostly too high, where guessing mid-gap is 32% off. That passed our mark. The tests of the method as it's run here weren't blind: the calculation, and our rules for which values count, were refined after results on those cases had been seen, though nothing was fitted to them."}, "values": {"host_band_gap_eV": 5.23, "stable_charges": null, "transition_levels": [{"charges": "+4/+3", "above_valence_band_eV": null, "below_conduction_band_eV": null}, {"charges": "+3/+2", "above_valence_band_eV": null, "below_conduction_band_eV": null}, {"charges": "+2/0", "above_valence_band_eV": null, "below_conduction_band_eV": null}]}}, "DD-RSH-CAM": {"method": {"name": "DD-RSH-CAM supercell at one k-point, with the atoms relaxed from where r²SCAN left them after a search in PBEsol, and also from where the other hybrid did, and corrected for its size, with r²SCAN's changes of energy in a larger supercell of 120 atoms", "program": "Our DFT code, after the semilocal runs in VASP 6.6.1, with our own scripts for the search, the relaxations and the size correction", "known_error": "As it's run here, against 16 measured levels of s and p elements on a site (13 in Si or Ge), this method was 0.10 eV off on average, or 10% of the gap (42% at worst), and mostly too high, where guessing mid-gap is 31% off. That passed our mark. It gave no value for 2 more. The tests of the method as it's run here weren't blind: the calculation, and our rules for which values count, were refined after results on those cases had been seen, though nothing was fitted to them."}, "values": {"host_band_gap_eV": 6.23, "stable_charges": null, "transition_levels": [{"charges": "+4/+2", "above_valence_band_eV": null, "below_conduction_band_eV": null}, {"charges": "+2/0", "above_valence_band_eV": null, "below_conduction_band_eV": null}]}}}, "formation_energy_from_the_elements_in_mid_gap": {"about": "The guest comes from its element at 0 K, and any atom that it replaces returns to its own, so no compound limits their chemical potentials. The Fermi level is in the middle of HSE06's gap, and each method has its own lowest charge there. The elements have r²SCAN's structures and magnetic orders in each method, but for weak moments and moves worth under 0.05 eV, and any change that r²SCAN found in a larger supercell is added in each. Unless it's noted otherwise, the r²SCAN and rev-vdW-DF2 values are VASP's, shifted by our DFT code's difference from it on single points in r²SCAN. The HSE06 value comes from the same code and supercells as its levels, with no dispersion forces. The rev-vdW-DF2 value comes from single points in VASP on r²SCAN's structures and spins, at each charge within 0.5 eV of the lowest in r²SCAN. HSE06's and rev-vdW-DF2's formation energies haven't been checked against measurements.", "r²SCAN": {"program": "VASP, shifted towards our DFT code", "charge": 0, "energy_eV": 2.21}, "HSE06": {"program": "our DFT code", "charge": 0, "energy_eV": 1.92, "by_charge_with_fermi_level_at_valence_band_top_eV": {"0": 1.92}}, "rev-vdW-DF2": {"program": "VASP, shifted towards our DFT code", "charge": 0, "energy_eV": 2.26}, "agreement": {"on_the_sign": "they agree", "spread_eV": 0.34, "spread_as_percent_of_the_mean_size": 16}}, "explaining_quantities": {"about": "These are for the first supercell, and the charges that came out stable, except those whose energy is only an estimate. Each functional relaxes from the last one's structure, and stops once it's predicted to gain under 8 meV more (16 in r²SCAN, after its first step), so distances may be a few hundredths of an Å off its own minimum, or still the last one's. One k-point can split bonds that should be equal, by as much as 6% for a soft centre in a narrow gap, and so a splitting of that size doesn't show a real distortion. A guest's move off its site may be false too. Orbitals are Kohn–Sham ones at the supercell's one k-point, which misses the band edges, and count from that functional's own valence-band top with no correction for the cell's charge, so they aren't transition levels. The nearest atoms needn't all be bonded.", "host_band_edges_on_r²SCAN's_structure_with_the_mean_potentials_aligned": {"r²SCAN": {"valence_band_top_eV": 0.0, "conduction_band_bottom_eV": 4.24}, "HSE06": {"valence_band_top_eV": -0.69, "conduction_band_bottom_eV": 4.59}}, "host_static_permittivity_in_r²SCAN_principal_values": [26.0, 26.0, 26.7], "r²SCAN": {"moments_and_shares": "within VASP's atomic spheres", "nearest_atoms_of_the_replaced_atom_Å": {"La": [2.73, 2.73, 2.73, 2.73, 2.73, 2.73], "O": [3.14, 3.14, 3.14, 3.14, 3.14, 3.14]}, "by_charge": {"+2": {"is_settled": false, "nearest_atoms_Å": {"O": [1.71, 2.99, 3.16, 3.16, 3.19, 3.19], "La": [2.84, 2.89, 2.92, 2.92, 2.98, 3.01]}, "guest_off_its_site_Å": 0.05, "largest_move_of_a_host_atom_Å": 1.5, "the_cell's_moment_μB": 0, "highest_filled_orbital": {"eV": 0.09, "percent_on_the_guest": 21}, "lowest_empty_orbital": {"eV": 3.3, "percent_on_the_guest": 29}}, "0": {"nearest_atoms_Å": {"La": [2.86, 2.87, 2.87, 2.87, 2.87, 2.87], "O": [3.19, 3.19, 3.19, 3.19, 3.19, 3.19]}, "guest_off_its_site_Å": 0.0, "largest_move_of_a_host_atom_Å": 0.15, "the_cell's_moment_μB": 0, "highest_filled_orbital": {"eV": 0.04, "percent_on_the_guest": 25}, "lowest_empty_orbital": {"eV": 4.32, "percent_on_the_guest": 0}}}}, "HSE06": {"moments_and_shares": "Hirshfeld's and Voronoi's, in our DFT code", "nearest_atoms_of_the_replaced_atom_Å": {"La": [2.73, 2.73, 2.73, 2.73, 2.73, 2.73], "O": [3.14, 3.14, 3.14, 3.14, 3.14, 3.14]}, "by_charge": {"+4": {"is_settled": false, "nearest_atoms_Å": {"O": [1.57, 2.59, 2.63, 2.79, 3.27, 3.29], "La": [2.85, 2.87, 2.89, 3.09, 3.12, 3.18]}, "guest_off_its_site_Å": 0.35, "largest_move_of_a_host_atom_Å": 1.84, "the_cell's_moment_μB": 2, "moment_on_the_guest_μB": 0.65, "highest_filled_orbital": {"eV": -0.07, "percent_on_the_guest": 5}, "lowest_empty_orbital": {"eV": 1.46, "percent_on_the_guest": 36}}, "+3": {"is_settled": false, "nearest_atoms_Å": {"O": [1.59, 2.9, 2.92, 3.09, 3.12, 3.16], "La": [2.93, 2.93, 2.94, 2.95, 2.97, 3.09]}, "guest_off_its_site_Å": 0.09, "largest_move_of_a_host_atom_Å": 1.65, "the_cell's_moment_μB": 1, "moment_on_the_guest_μB": 0.43, "highest_filled_orbital": {"eV": 0.04, "percent_on_the_guest": 12}, "lowest_empty_orbital": {"eV": 1.32, "percent_on_the_guest": 45}}, "+2": {"is_settled": false, "nearest_atoms_Å": {"O": [1.69, 3.01, 3.15, 3.16, 3.19, 3.2], "La": [2.84, 2.88, 2.91, 2.92, 2.96, 3.0]}, "guest_off_its_site_Å": 0.06, "largest_move_of_a_host_atom_Å": 1.51, "the_cell's_moment_μB": 0, "highest_filled_orbital": {"eV": 0.11, "percent_on_the_guest": 27}, "lowest_empty_orbital": {"eV": 4.45, "percent_on_the_guest": 38}}, "0": {"is_settled": false, "nearest_atoms_Å": {"La": [2.87, 2.86, 2.86, 2.87, 2.87, 2.87], "O": [3.19, 3.19, 3.19, 3.19, 3.19, 3.19]}, "guest_off_its_site_Å": 0.0, "largest_move_of_a_host_atom_Å": 0.14, "the_cell's_moment_μB": 0, "highest_filled_orbital": {"eV": 0.12, "percent_on_the_guest": 41}, "lowest_empty_orbital": {"eV": 5.38, "percent_on_the_guest": 2}}, "-2": {"is_settled": false, "nearest_atoms_Å": {"La": [2.84, 2.84, 2.87, 2.87, 2.9, 2.91], "O": [3.15, 3.15, 3.19, 3.19, 3.2, 3.2]}, "guest_off_its_site_Å": 0.0, "largest_move_of_a_host_atom_Å": 0.24, "the_cell's_moment_μB": 0, "highest_filled_orbital": {"eV": 4.29, "percent_on_the_guest": 1}, "lowest_empty_orbital": {"eV": 5.43, "percent_on_the_guest": 3}}}}, "DD-RSH-CAM": {"moments_and_shares": "Hirshfeld's and Voronoi's, in our DFT code", "nearest_atoms_of_the_replaced_atom_Å": {"La": [2.73, 2.73, 2.73, 2.73, 2.73, 2.73], "O": [3.14, 3.14, 3.14, 3.14, 3.14, 3.14]}, "by_charge": {"+4": {"is_settled": false, "nearest_atoms_Å": {"O": [1.61, 2.73, 2.75, 2.96, 3.3, 3.3], "La": [2.83, 2.91, 2.93, 3.03, 3.07, 3.09]}, "guest_off_its_site_Å": 0.26, "largest_move_of_a_host_atom_Å": 1.69, "the_cell's_moment_μB": 2, "moment_on_the_guest_μB": 0.31, "highest_filled_orbital": {"eV": 0.03, "percent_on_the_guest": 19}, "lowest_empty_orbital": {"eV": 3.03}}, "+2": {"is_settled": false, "nearest_atoms_Å": {"O": [1.66, 3.03, 3.16, 3.16, 3.2, 3.2], "La": [2.84, 2.88, 2.92, 2.92, 2.96, 3.0]}, "guest_off_its_site_Å": 0.06, "largest_move_of_a_host_atom_Å": 1.54, "the_cell's_moment_μB": 0, "highest_filled_orbital": {"eV": 0.22, "percent_on_the_guest": 39}, "lowest_empty_orbital": {"eV": 5.68, "percent_on_the_guest": 34}}, "0": {"is_settled": false, "nearest_atoms_Å": {"La": [2.87, 2.87, 2.87, 2.87, 2.87, 2.87], "O": [3.19, 3.19, 3.19, 3.19, 3.19, 3.19]}, "guest_off_its_site_Å": 0.0, "largest_move_of_a_host_atom_Å": 0.15, "the_cell's_moment_μB": 0, "highest_filled_orbital": {"eV": 0.24, "percent_on_the_guest": 51}, "lowest_empty_orbital": {"eV": 6.41, "percent_on_the_guest": 2}}, "-1": {"is_settled": false, "nearest_atoms_Å": {"La": [2.85, 2.85, 2.85, 2.86, 2.87, 2.87], "O": [3.18, 3.18, 3.18, 3.24, 3.24, 3.24]}, "guest_off_its_site_Å": 0.01, "largest_move_of_a_host_atom_Å": 0.17, "the_cell's_moment_μB": 1, "moment_on_the_guest_μB": 0.02, "highest_filled_orbital": {"eV": 4.59, "percent_on_the_guest": 4}, "lowest_empty_orbital": {"eV": 6.34, "percent_on_the_guest": 4}}, "-2": {"is_settled": false, "nearest_atoms_Å": {"La": [2.85, 2.85, 2.89, 2.89, 2.91, 2.92], "O": [3.16, 3.16, 3.19, 3.19, 3.21, 3.21]}, "guest_off_its_site_Å": 0.0, "largest_move_of_a_host_atom_Å": 0.26, "the_cell's_moment_μB": 0, "highest_filled_orbital": {"eV": 4.59, "percent_on_the_guest": 1}, "lowest_empty_orbital": {"eV": 6.49, "percent_on_the_guest": 1}}}}}, "structure": {"host": {"relaxed_in": "r²SCAN", "relaxed_by": "our DFT code", "cell": {"a": 3.935, "c": 6.127}, "sites": [["La", "2d", "1/3", "2/3", 0.2462], ["O", "1a", 0, 0, 0], ["O", "2d", "1/3", "2/3", 0.6461]], "starting_structure": "a calculated one from the Materials Project"}, "defect_in_r²SCAN": {"supercell_vectors_Å": [[7.871, 0.0, -6.127], [-3.935, 6.816, -6.127], [3.935, 6.816, 6.127]], "the_16_nearest_atoms_from_the_guest_by_charge_Å": {"+2, not settled": [["O", -1.27, -0.75, -0.85], ["La", -2.02, -1.15, 1.64], ["La", -1.98, 1.46, -1.52], ["La", 2.13, 1.16, -1.61], ["La", 2.1, -1.22, 1.62], ["La", 0.21, -2.55, -1.51], ["O", 1.87, 1.1, 2.06], ["La", 0.02, 2.49, 1.68], ["O", 0.02, -2.26, 2.21], ["O", -1.92, 1.16, 2.22], ["O", 2.02, -1.16, -2.17], ["O", 0.1, 2.28, -2.23], ["O", -1.76, 3.42, 0.02], ["O", 3.96, 0.05, 0.0], ["O", 1.97, -3.48, -0.05], ["O", -4.0, 0.01, -0.01]], "0": [["La", 0.0, 2.36, 1.63], ["La", 2.03, -1.19, 1.63], ["La", -2.05, -1.17, 1.63], ["La", -2.04, 1.19, -1.63], ["La", 2.04, 1.17, -1.63], ["La", -0.01, -2.36, -1.63], ["O", 1.95, 1.12, 2.26], ["O", 1.95, -1.13, -2.26], ["O", -1.95, 1.13, 2.26], ["O", -0.01, -2.25, 2.26], ["O", -1.96, -1.12, -2.26], ["O", 0.01, 2.25, -2.26], ["O", -1.96, 3.36, 0.03], ["O", -3.89, -0.01, -0.03], ["O", 1.96, -3.36, -0.02], ["O", 1.93, 3.39, -0.02]]}}}, "notes": {"on all the methods": ["Charges from +4 to −2 were calculated, in a supercell of 60 atoms whose images lie 10.0 Å apart. There, at one mean-value k-point, away from Γ, VASP relaxed 136 defect structures with PBEsol, and then, with r²SCAN, the best at each charge that the defect held. A relaxation stops, often at its first step in the second functional, once it is predicted to gain under 4 meV more in the first or 8 meV in the second (16 after its first step), and that gain is counted. One that runs out of steps may have up to 50 meV left. The size correction (after Kumagai and Oba) uses a static permittivity of 26 to 27 by axis. Of the structures in PBEsol, 56 began from random distortions on the reported site, at charges of +4, +3, +2, 0, −1 and −2, and 15 of these came to no usable end. Where PBEsol left other forms near the best there, the lowest few were relaxed in r²SCAN too. Last, three in PBEsol began from the best structure of a nearby charge. That stage found no clearly lower state that is counted. Each of two sites of O had its own search through the charges. The numbers here are for the site O1, on which the defect costs least in r²SCAN, to within 0.1 eV, in mid-gap.", "The levels on the other site are only for information, and are from r²SCAN's energies in the first supercell, counted from HSE06's valence-band top. On O2 it costs 1.64 eV more in mid-gap, and has (+6/+4) at 1.68 eV; (+4/0) at 1.72 eV; (0/−1) at 4.75 eV.", "An electron that might trap itself beside it wasn't sought.", "Only the nearest neighbours are listed, so longer bonds may be left out.", "An element's sites are numbered in the order in which the structure lists them.", "Every value leaves out spin–orbit coupling, which in r²SCAN hardly changes the host's gap.", "The host was relaxed with its symmetry kept. On a coarser k-mesh that both codes took, VASP's gap with the supercell's PAW files differs from our DFT code's in HSE06 by +0.012 eV (+0.2%), and in DD-RSH-CAM by +0.013 eV (+0.2%).", "DD-RSH-CAM's share of exact exchange comes from the electronic permittivity in r²SCAN, and wasn't made self-consistent. Fitted to the screening in the random-phase approximation on r²SCAN's bands, its inverse range is 1.44 Å⁻¹.", "The search can still miss a lower structure. In 91 settled defects of a random sample, twelve further random starting structures at each charge that they held lowered the least energy at some Fermi level by over 0.1 eV in 11, in r²SCAN's first supercell. The median of those falls was 0.4 eV (17% of the gap), and the largest 1.9 eV. Counting unstable charges too, 27 of 424 states fell by over 0.1 eV. This record's values include no such further random structures.", "To scale any error here, 0.1 eV is 1.9% of this crystal's gap in HSE06. The tests and other runs of ours that the methods' notes cite mostly used earlier builds of the programs."], "on r²SCAN": ["Aligned by the mean electrostatic potential, HSE06's valence-band top lies 0.69 eV below r²SCAN's, and its conduction-band bottom 0.35 eV above r²SCAN's, whose gap is 4.24 eV with the supercell's settings. Unless it is said below, a deep level stays put while those edges move, so its depth changes by that edge's shift.", "With r²SCAN, VASP also relaxed the states that are stable or nearly so in a larger supercell, of 120 atoms whose images lie 13.6 Å apart, and corrected them likewise. That changed their energies by +0.09 eV at +2, +0.05 eV at +1, +0.05 eV at +1 with the hole trapped, −0.02 eV at 0, −0.04 eV at −1 and +0.12 eV at −2. The results include those changes, while the structures are the first cell's. Any other charge takes the change of the nearest one that was repeated without a trapped carrier. Counting from the valence-band top, the first cell alone gave (+2/0) at 1.19 eV. Not all of that is settled.", "No negative state was found to be stable in the gap (though the crossing (0/−1) lies only 0.05 eV inside the conduction band).", "At a charge of 0, it has 6 La at 2.87 Å and 6 O at 3.19 Å, where O had 6 La at 2.73 Å and 6 O at 3.14 Å. At a charge of +2, it has 6 O at 1.71 to 3.19 Å and 4 La at 2.84 to 2.92 Å, where O had 6 La at 2.73 Å and 6 O at 3.14 Å (of which 2 La are now 2.98 to 3.01 Å away), and one O atom has moved 1.5 Å towards the defect's site.", "Much of the conduction-band bottom lies on La, whose 4f levels r²SCAN misplaces, so the defect's levels are less sure than usual.", "These further numbers aren't settled. A state at a charge of +3 isn't counted, since this method can't put a further, loosely held hole on the same footing as the trapped first one. If it is counted, then by r²SCAN's own states, at +4, +3, +2, +1, 0, −1 and −2, without the trapped one, (+3/+2) lies 0.54 eV above the valence-band top. The distortion that traps the hole costs 0.80 eV, so that its light would peak at 3.86 eV.", "At a charge of +2, but for the move of the valence-band top to HSE06's, holes are bound hardly more deeply than in the perfect crystal, if at all, and may lie on the host. So that charge isn't counted. Whether a charge more positive than 0 is stable isn't known, since that turns on an energy that this method can't give.", "These numbers aren't settled, and are only for information. With the Fermi level at the valence-band top, the formation energy came out at −1.17 eV at a charge of +2 and 0.48 eV at +1. Counted from the valence-band top, the runs put the level (+2/0) at 1.13 eV.", "O₂ is taken as no richer than at 1000 K and 1 bar, and all else is at 0 K.", "At a charge of −1 and −2, where it isn't stable, the last carriers may be the band's own, which only so small a cell holds near the defect. HSE06 often makes so wide a gap too narrow, by a few tenths of an eV or, in the widest, by over 2 eV, so levels may lie further from one edge or both than is given, and one just inside the true gap may be missed. The edges' error also passes into the formation energies of charged states, and of those with a shallow or localised carrier.", "The chemical potentials rest on energies at 0 K in r²SCAN, by our DFT code, of the elements, the host and any competing phases, each relaxed within its symmetry and searched for lower magnetic states in small cells. Those phases were picked from lists of known and predicted crystals by earlier calculations and learned potentials' estimates, so one may have been missed. Unmeasured cells that seem to be only the host with a little of the guest weren't counted.", "The formation energy depends only on the difference between the two chemical potentials, and other pairs may give the same."], "on HSE06": ["Our DFT code then relaxed the perfect cell and nine of the defect's structures in HSE06, on the same lattice. The perfect cell's atoms moved by up to 0.01 Å, which gained 0.01 eV, and the defect's structures were given the same moves beforehand. The valence-band top and the gap of 5.23 eV are HSE06's by our DFT code for the crystal's own cell, whose atoms were relaxed likewise, but on a k-mesh and with its symmetry kept. That narrowed the gap by 0.05 eV.", "The study in r²SCAN has these doubts. At a charge of +2, but for the move of the valence-band top to HSE06's, holes are bound hardly more deeply than in the perfect crystal, if at all, and may lie on the host. So that charge isn't counted. Whether a charge more positive than 0 is stable isn't known, since that turns on an energy that this method can't give. The hybrid started only from its structures and what those became in the other hybrid, so a level beside a charge of +2 isn't settled here either.", "A charge of −2 isn't counted, since its last carriers may belong to the host, and stay near the defect only in so small a cell. But it may be a real state of the defect.", "At each structure's end our DFT code searched for a lower electronic state, with the net spin free. The atoms were held in that search, so it can miss a state that is lower only once they have moved. For the states that count it found none more than 0.03 eV lower.", "At a charge of +4 the defect was also relaxed from the structure and spin that it has in DD-RSH-CAM, which gave no clearly lower state that it holds tightly.", "With r²SCAN, VASP also relaxed the states that are stable or nearly so in a larger supercell, of 120 atoms whose images lie 13.6 Å apart, and corrected them likewise. That changed their energies by +0.09 eV at +2, +0.05 eV at +1, −0.02 eV at 0, −0.04 eV at −1 and +0.12 eV at −2. HSE06 wasn't run in that cell, and its energies at those charges are given the same changes. Any other charge takes the change of the nearest one that was repeated without a trapped carrier. Where its own hole is spread and not trapped, that state takes the change of the one without it.", "As the Fermi level rises through the gap, the defect's charge seems to go from +4 to +3, then +2, then 0, then −2. (+4/+3) isn't settled, and came out 0.07 eV above the valence-band top and 5.16 eV below the conduction-band bottom. (+3/+2) isn't settled, and came out 0.33 eV above the valence-band top and 4.90 eV below the conduction-band bottom. (+2/0) isn't settled, and came out 1.19 eV above the valence-band top and 4.04 eV below the conduction-band bottom. It takes more than one electron at once (negative U), and there the charge +1 lies 0.82 eV higher. (0/−2) isn't settled, and came out 5.06 eV above the valence-band top and 0.18 eV below the conduction-band bottom. It takes more than one electron at once, but there the charge −1 lies 0.09 eV higher, so near that a negative U isn't shown.", "Counting from the valence-band top, the study from r²SCAN's energies, in HSE06's gap of 5.28 eV on r²SCAN's structure, has (+2/0) at 1.13 eV. Not all of that study's levels are settled.", "At a charge of 0, it has 6 La at 2.87 Å and 6 O at 3.19 Å, where O had 6 La at 2.73 Å and 6 O at 3.14 Å. At a charge of +2, it has 6 O at 1.69 to 3.20 Å and 4 La at 2.84 to 2.92 Å, where O had 6 La at 2.73 Å and 6 O at 3.14 Å (of which 2 La are now 2.96 to 3.00 Å away), and one O atom has moved 1.5 Å towards the defect's site. At a charge of −2, it has 6 La at 2.84 to 2.91 Å and 6 O at 3.15 to 3.20 Å, where O had 6 La at 2.73 Å and 6 O at 3.14 Å. At a charge of +3, with one unpaired electron and 60% of the atoms' spin on one S and one O, it has 6 O at 1.59 to 3.16 Å and 2 La at 2.93 Å, where O had 6 La at 2.73 Å and 6 O at 3.14 Å (of which 4 La are now 2.94 to 3.09 Å away), and one O atom has moved 1.7 Å towards the defect's site. At a charge of +4, with two unpaired electrons and 74% of the atoms' spin on one S and two O, it has 6 O at 1.57 to 3.29 Å and 3 La at 2.85 to 2.89 Å, where O had 6 La at 2.73 Å and 6 O at 3.14 Å (of which 3 La are now 3.09 to 3.18 Å away), and lies 0.4 Å off the site, and one O atom has moved 1.8 Å towards the defect's site.", "The defect's own relaxation in HSE06 gained 0.28 eV at +4, 0.09 eV at +3, 0.03 eV at +2, 0.09 eV at +1, 0.02 eV at 0, 0.04 eV at −1 and 0.03 eV at −2.", "The following capture's numbers are only for information, and aren't settled, since its level isn't. At a charge of +3 the defect can capture an electron from the conduction-band bottom, which frees 4.90 eV. The atoms then move, by 3.4 amu^½ Å in mass-weighted distance, and give 1.00 eV to phonons, so the emission peaks at 3.90 eV. Of that relaxation, 0.34 eV is the correction for the cell's size, mostly for the ions' polarisation beyond it. The motion and its forces are only those within the cell. By the forces that set off that motion, the phonons' mean energy is 60 meV, and so the Huang–Rhys factor is 17. That makes the band 0.58 eV wide at half its height in the cold, and 0.64 eV at 300 K. The two states' parabolas cross 3.8 eV up, which is the classical barrier to capture without light. Any error in HSE06's gap passes into these energies.", "Much of the conduction-band bottom lies on La, whose 4f levels r²SCAN misplaces, so the defect's levels are less sure than usual. That near the valence-band top, and at so high a charge, (+4/+3) may not lie in the gap at all, given the error of the correction for the cell's size. That near the conduction-band bottom, and at so high a charge, (0/−2) may not lie in the gap at all, given the error of the correction for the cell's size.", "HSE06 often makes so wide a gap too narrow, by a few tenths of an eV or, in the widest, by over 2 eV, so levels may lie further from one edge or both than is given, and one just inside the true gap may be missed.", "The search can miss holes that are trapped on separate anions, and the hybrid was given a further start for them only where its notes say so, on one choice of atoms. So a state with several holes may lie lower than any here, by some tenths of an eV or more, which would move or add levels on the valence band's side.", "No charge more positive than +4 was calculated, though it may reach one, so a level may be missing, and the formation energy too high."], "on DD-RSH-CAM": ["Our DFT code then relaxed the perfect cell and nine of the defect's structures in DD-RSH-CAM, on the same lattice. The perfect cell's atoms moved by up to 0.01 Å, which gained 0.03 eV, and the defect's structures were given the same moves beforehand. The valence-band top and the gap of 6.23 eV are DD-RSH-CAM's by our DFT code for the crystal's own cell, whose atoms were relaxed likewise, but on a k-mesh and with its symmetry kept. That narrowed the gap by 0.07 eV. DD-RSH-CAM's share of exact exchange falls from 100% at short range to 22% at long range, which is the inverse of the crystal's electronic permittivity, and is half way between at 0.3 Å.", "The study in r²SCAN has these doubts. At a charge of +2, but for the move of the valence-band top to HSE06's, holes are bound hardly more deeply than in the perfect crystal, if at all, and may lie on the host. So that charge isn't counted. Whether a charge more positive than 0 is stable isn't known, since that turns on an energy that this method can't give. The hybrid started only from its structures and what those became in the other hybrid, so a level beside a charge of +2 isn't settled here either.", "A charge of −1 or −2 isn't counted, since its last carriers may belong to the host, and stay near the defect only in so small a cell. But it may be a real state of the defect.", "At each structure's end our DFT code searched for a lower electronic state, with the net spin free. The atoms were held in that search, so it can miss a state that is lower only once they have moved. For the states that count it found none more than 0.03 eV lower.", "At a charge of +4 the defect was also relaxed from the structure and spin that it has in HSE06, which gave no clearly lower state that it holds tightly.", "With r²SCAN, VASP also relaxed the states that are stable or nearly so in a larger supercell, of 120 atoms whose images lie 13.6 Å apart, and corrected them likewise. That changed their energies by +0.09 eV at +2, +0.05 eV at +1, −0.02 eV at 0, −0.04 eV at −1 and +0.12 eV at −2. DD-RSH-CAM wasn't run in that cell, and its energies at those charges are given the same changes. Any other charge takes the change of the nearest one that was repeated without a trapped carrier. Where its own hole is spread and not trapped, that state takes the change of the one without it.", "As the Fermi level rises through the gap, the defect's charge seems to go from +4 to +2, then 0, then −1, then −2. (+4/+2) isn't settled, and came out 0.97 eV above the valence-band top and 5.26 eV below the conduction-band bottom. It takes more than one electron at once, but there the charge +3 lies 0.04 eV higher, so near that a negative U isn't shown. (+2/0) isn't settled, and came out 1.89 eV above the valence-band top and 4.34 eV below the conduction-band bottom. It takes more than one electron at once (negative U), and there the charge +1 lies 0.76 eV higher. (0/−1) isn't settled, and came out 5.71 eV above the valence-band top and 0.52 eV below the conduction-band bottom. (−1/−2) isn't settled, and came out 5.78 eV above the valence-band top and 0.45 eV below the conduction-band bottom.", "Counting from the valence-band top, the study from r²SCAN's energies, in HSE06's gap of 5.3 eV, has (+2/0) at 1.13 eV. That puts (+2/0) 4.15 eV below HSE06's conduction-band bottom. Not all of that study's levels are settled.", "At a charge of 0, it has 6 La at 2.87 Å and 6 O at 3.19 Å, where O had 6 La at 2.73 Å and 6 O at 3.14 Å. At a charge of −1, with one unpaired electron and 67% of the atoms' spin on six La, it has 6 La at 2.86 Å and 6 O at 3.18 to 3.24 Å, where O had 6 La at 2.73 Å and 6 O at 3.14 Å. At a charge of +2, it has 6 O at 1.66 to 3.20 Å and 4 La at 2.84 to 2.92 Å, where O had 6 La at 2.73 Å and 6 O at 3.14 Å (of which 2 La are now 2.96 to 3.00 Å away), and one O atom has moved 1.5 Å towards the defect's site. At a charge of −2, it has 6 La at 2.85 to 2.92 Å and 6 O at 3.16 to 3.21 Å, where O had 6 La at 2.73 Å and 6 O at 3.14 Å. At a charge of +4, with two unpaired electrons and 87% of the atoms' spin on two O and one S, it has 6 O at 1.61 to 3.30 Å and 3 La at 2.83 to 2.93 Å, where O had 6 La at 2.73 Å and 6 O at 3.14 Å (of which 3 La are now 3.03 to 3.09 Å away), and lies 0.3 Å off the site, and one O atom has moved 1.7 Å towards the defect's site.", "The defect's own relaxation in DD-RSH-CAM gained 0.75 eV at +4, 0.17 eV at +3, 0.05 eV at +2, 0.30 eV at +1, 0.02 eV at 0, 0.23 eV at −1 and 0.04 eV at −2.", "The following capture's numbers are only for information, and aren't settled, since one of its two states isn't counted as stable. At a charge of +4 the defect can capture an electron from the conduction-band bottom, which frees 5.22 eV. The atoms then move, by 5.7 amu^½ Å in mass-weighted distance, and give 1.20 eV to phonons, so the emission peaks at 4.01 eV. Of that relaxation, 0.29 eV is the correction for the cell's size, mostly for the ions' polarisation beyond it. The motion and its forces are only those within the cell. By the forces that set off that motion, the phonons' mean energy is 37 meV, and so the Huang–Rhys factor is 33. That makes the band 0.49 eV wide at half its height in the cold, and 0.63 eV at 300 K. The two states' parabolas cross 3.4 eV up, which is the classical barrier to capture without light. Any error in DD-RSH-CAM's gap passes into these energies. This capture is at the level (+4/+3), 1.02 eV above the valence-band top and 5.22 eV below the conduction-band bottom. That isn't among the levels above, since the state at a charge of +3 misses being stable by 0.04 eV where it comes nearest. In that state, with one unpaired electron and 66% of the atoms' spin on one S and one O, it has 6 O at 1.57 to 3.15 Å and 1 La at 2.93 Å, where O had 6 La at 2.73 Å and 6 O at 3.14 Å (of which 5 La are now 2.93 to 3.09 Å away), and one O atom has moved 1.7 Å towards the defect's site.", "Much of the conduction-band bottom lies on La, whose 4f levels r²SCAN misplaces, so the defect's levels are less sure than usual.", "In our tests on oxides of Zn, Cd or main-group metals, DD-RSH-CAM's gap was usually wider than the measured one, in nine of them by 0.7 eV on average. So this gap may be too wide, and levels may lie nearer one edge or both than is given.", "The search can miss holes that are trapped on separate anions, and the hybrid was given a further start for them only where its notes say so, on one choice of atoms. So a state with several holes may lie lower than any here, by some tenths of an eV or more, which would move or add levels on the valence band's side.", "No charge more positive than +4 was calculated, though it may reach one, so a level may be missing, and the formation energy too high."]}, "run_times": ["HSE06 single point, with a search for lower states, in our DFT code, 2 runs (60 atoms): 124 to 315 s each on 8 vCPUs (AMD EPYC).", "HSE06 relaxation, with a search for lower states, in our DFT code, 11 runs (60 atoms): 194 to 2,163 s each on 8 vCPUs (AMD EPYC, Intel Xeon).", "HSE06 band edges of the host in our DFT code (5 atoms): 12 s on 16 vCPUs (AMD EPYC).", "HSE06 relaxation of the host's own cell in our DFT code (5 atoms): 23 s on 8 vCPUs (AMD EPYC).", "HSE06 band edges of the host in our DFT code (5 atoms): 26 s on 8 vCPUs (AMD EPYC).", "DD-RSH-CAM single point, with a search for lower states, in our DFT code, 2 runs (60 atoms): 382 to 3,249 s each on 8 vCPUs (AMD EPYC, Intel Xeon).", "DD-RSH-CAM relaxation, with a search for lower states, in our DFT code, 11 runs (60 atoms): 399 to 8,515 s each on 8 vCPUs (AMD EPYC, Intel Xeon).", "DD-RSH-CAM band edges of the host in our DFT code (5 atoms): 14 s on 16 vCPUs (AMD EPYC).", "DD-RSH-CAM relaxation of the host's own cell in our DFT code (5 atoms): 40 s on 8 vCPUs (Intel Xeon).", "DD-RSH-CAM band edges of the host in our DFT code (5 atoms): 98 s on 8 vCPUs (Intel Xeon).", "HSE06 single point of a reference in our DFT code, 2 runs (2 to 32 atoms): 10 to 114 s each on 8 vCPUs (AMD EPYC).", "r²SCAN single point, with a search for lower states, in our DFT code, 3 runs (60 atoms): 45 to 86 s each on 8 vCPUs (AMD EPYC, Intel Xeon).", "r²SCAN single point of a reference in our DFT code, 2 runs (2 to 32 atoms): 9 to 12 s each on 8 vCPUs (AMD EPYC)."]}